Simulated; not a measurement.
{"formula": "NaOH·4H2O", "space_group": "P2_12_12_1", "property": "Bader charges", "method": {"name": "r²SCAN+rVV10, with Bader's analysis of the density", "program": "our DFT code", "known_error": "In our tests on over 100 crystals, our DFT code's and VASP's mean charges of an element differed by 0.01 e in the median, and by about 0.3 e at most, in perchlorates, where our DFT code's match a calculation with all the electrons."}, "notes": ["Sites are numbered by element in the order of the structure's list, and are given only where an element's atoms differ by 0.05 e or more.", "A Bader charge is not an oxidation state: in a salt it's usually smaller, and in an alloy it also counts how the atoms share the space.", "Our own script averages the atoms' charges, and gives any maximum of the density on a bond between two like atoms of a non-metal or metalloid to those atoms.", "The remaining notes are on the crystal's structure and ground state.", "The gap in r²SCAN+rVV10 is typically 20 to 30% too narrow, by our tests."], "structure": {"cell": {"a": 6.152, "b": 6.072, "c": 12.887}, "sites": [["Na", "4a", 0.013, 0.2573, 0.2503], ["O", "4a", 0.068, 0.532, 0.5486], ["O", "4a", 0.0761, 0.5822, 0.949], ["O", "4a", 0.146, 1.0037, 0.1278], ["O", "4a", 0.154, 0.9924, 0.371], ["O", "4a", 0.2144, 0.4704, 0.742], ["H", "4a", 0.0646, 0.7418, 0.9489], ["H", "4a", 0.0656, 0.0183, 0.0606], ["H", "4a", 0.0888, 0.6895, 0.5508], ["H", "4a", 0.0731, 0.0209, 0.435], ["H", "4a", 0.1197, 0.5073, 0.7994], ["H", "4a", 0.1389, 0.492, 0.6748], ["H", "4a", 0.1952, 0.0312, 0.8942], ["H", "4a", 0.2053, 0.0284, 0.6085], ["H", "4a", 0.2181, 0.5432, 0.9851]], "relaxed_in": "r²SCAN+rVV10", "starting_structure": "a calculated one from the Materials Project"}, "values": {"mean_charges_e": {"Na": 0.89, "O": -1.28, "H": 0.61}, "charges_of_unlike_sites_e": {"H1": 0.61, "H2": 0.63, "H3": 0.55, "H4": 0.61, "H5": 0.61, "H6": 0.63, "H7": 0.62, "H8": 0.6, "H9": 0.64}, "mean_basin_volumes_Å3": {"Na": 8.1, "O": 18.9, "H": 2.0}}, "ground_state": {"method": "r²SCAN+rVV10", "program": "our DFT code", "energy_above_hull_meV_per_atom": 3, "magnetic_order": "none"}, "run_times": {"this_property": ["Our DFT code, r²SCAN+rVV10 single point with Bader charges (60 atoms, 72 k-points): 21 s on 16 vCPUs (AMD EPYC)."]}}